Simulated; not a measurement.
{"formula": "K2SnO3", "space_group": "Pnma", "property": "effective masses", "method": {"name": "r²SCAN without spin–orbit coupling or phonons, as the bare bands' conductivity masses, averaged over each edge's carriers at 300 K", "program": "The DFT code and BoltzTraP2 26.3.1", "known_error": "We have no test on bands as narrow as its holes', whose masses depend strongly on the functional, and whose real carriers often hop as small polarons, while in our tests the electrons' masses of 12 semiconductors were 8% off HSE06's."}, "notes": ["A carrier's mass is the harmonic mean over directions.", "The distance to the next band is the least at one k-point, among the states within 0.1 eV of the edge.", "Values are capped at 50 mₑ. A heavier mass is only rough, and the interpolation's noise can make it far too light.", "The remaining notes are on the crystal's structure and ground state.", "The gap in r²SCAN is typically 20 to 30% too narrow, by our tests."], "structure": {"cell": {"a": 5.756, "b": 10.344, "c": 7.035}, "sites": [["K", "8d", 0.2334, 0.0879, 0.1135], ["Sn", "4c", 0.2683, 0.25, 0.6602], ["O", "4c", 0.3401, 0.25, 0.392], ["O", "8d", 0.0075, 0.1207, 0.7262]], "relaxed_in": "r²SCAN", "starting_structure": "a measured one from the Crystallography Open Database"}, "values": {"electron_mass_mₑ": 0.45, "electron_masses_by_direction_mₑ": {"along a": 0.36, "along b": 0.51, "along c": 0.51}, "electron_density_of_states_mass_mₑ": 0.45, "effective_density_of_conduction_states_at_300_K_per_cm3": 7.5e+18, "conduction_bottom_at": "Γ", "distance_to_the_next_conduction_band_eV": 1.0, "hole_mass_mₑ": 6.3, "hole_masses_by_direction_mₑ": {"along a": 3.7, "along c": 5.1, "along b": "over 50"}, "hole_density_of_states_mass_mₑ": 7.5, "effective_density_of_valence_states_at_300_K_per_cm3": 5.2e+20, "valence_top_at": "Γ", "distance_to_the_next_valence_band_eV": 0.0}, "ground_state": {"method": "r²SCAN", "program": "dft", "energy_above_hull_meV_per_atom": 0, "magnetic_order": "none"}, "notes_on_the_results": {"notes": ["Holes, whose edge lies at Γ: 3.71 mₑ along a, 5.14 along c and 73 along b, with a harmonic mean of 6.28. Their density-of-states mass, with all bands and valleys, is 7.50 mₑ. At the edge's own wavevector, the next band lies 0.03 eV lower. Among the states within 0.1 eV of the edge, that vertical distance falls to zero."]}, "run_times": {"this_property": ["r²SCAN single point with band energies, 6 runs (24 atoms, 24 k-points): from 11 s (bands at 30 k-points) to 32 s (bands at 320 k-points) on 16 vCPUs (AMD EPYC), summing to 2.2 min.", "r²SCAN single point with band energies (24 atoms, 24 k-points, bands at 1 k-point): 16 s on 4 vCPUs (AMD EPYC).", "BoltzTraP2, band interpolation and Boltzmann transport (24 atoms, 11 bands, 308 irreducible k-points): 14 s on 4 vCPUs (AMD EPYC).", "Together these used 37 vCPU-minutes."]}}